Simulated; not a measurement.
{"formula": "Sr4Cu2WMoO12", "space_group": "P4/m", "property": "relaxed structure and formation energy", "method": {"name": "r²SCAN+U (U = 3 eV on Cu, 3 eV on W and 2.7 eV on Mo)", "program": "dft", "known_error": "On oxides, oxysalts and halides of mono- and divalent Cu in our tests, each left out of the fit of its elements' energies, it missed measured formation enthalpies by 0.02 eV per atom on average. Its competing phases and elements may have used any of our builds. Put on one zero, their energies agreed within 0.13 meV per atom in nine of ten, but about one magnetic run in fifty ended in another state."}, "notes": ["A learned potential took the relaxation's first steps, and DFT finished it. No distortion of lower symmetry was looked for, except any that an order of spins or orbitals brings, so the crystal may be unstable against one.", "The values with spin–orbit coupling rest on a further run, with no atom moved and the spins started along c. All the others leave it out.", "The hull is built from a list of measured and predicted phases of these elements, in the same method. Most of those were relaxed by a learned potential and then loosely by DFT, which in a few left the potential's cell as it was.", "The energies of the metals with a U, and of O₂, F₂ and Cl₂, each have a shift that is fitted to measured formation enthalpies.", "A label such as Cu1 counts that element's sites, in the structure's order.", "Our list of phases has no other structure of this formula, so none was compared.", "The relaxed crystal is itself among the listed phases, one from the Materials Project.", "The formation energy isn't corrected for spin–orbit coupling.", "In our tests on ten oxides and oxychlorides of divalent Cu, the gap in r²SCAN with a U missed measured ones by 0.4 eV on average, and was from 1.0 too narrow to 0.4 too wide.", "r²SCAN+U can choose the wrong magnetic order, or give one to a crystal that really has none."], "caution": "Some of these results are doubtful; see the notes after them.", "structure": {"cell": {"a": 5.404, "c": 8.489}, "sites": [["Sr", "4i", 0, 0.5, 0.2488], ["Cu", "1a", 0, 0, 0], ["Cu", "1d", 0.5, 0.5, 0.5], ["W", "1b", 0, 0, 0.5], ["Mo", "1c", 0.5, 0.5, 0], ["O", "2g", 0, 0, 0.2739], ["O", "2h", 0.5, 0.5, 0.2253], ["O", "4j", 0.2079, 0.2998, 0], ["O", "4k", 0.1987, 0.7064, 0.5]], "relaxed_in": "r²SCAN+U (U = 3 eV on Cu, 3 eV on W and 2.7 eV on Mo)", "before_relaxation": {"source": "a calculated one from the Alexandria database", "space_group": "P4/m", "cell": {"a": 5.435, "c": 8.743}, "sites": [["Sr", "4i", 0, 0.5, 0.2486], ["Cu", "1a", 0, 0, 0], ["Cu", "1d", 0.5, 0.5, 0.5], ["W", "1b", 0, 0, 0.5], ["Mo", "1c", 0.5, 0.5, 0], ["O", "2g", 0, 0, 0.2762], ["O", "2h", 0.5, 0.5, 0.2227], ["O", "4j", 0.2002, 0.3034, 0], ["O", "4k", 0.1944, 0.6986, 0.5]]}}, "values": {"formation_energy_eV_per_atom": -2.436, "energy_above_hull_meV_per_atom": 25, "band_gap_eV": 1.79, "density_g_per_cm3": 6.36, "volume_Å3_per_atom": 12.39, "magnetic_order": "antiferromagnetic", "kind_of_order_is_decided_in_this_method": true, "net_moment_μB_per_formula_unit": 0.0, "band_gap_with_spin_orbit_eV": 1.77, "dimensions_of_bonding": 3, "is_polar": false, "nearest_neighbours_Å": {"Mo–O": 1.91, "W–O": 1.92, "Cu–O": 1.97, "Sr–O": 2.63}, "neighbours": {"Sr": "12 O (8 at 2.63 to 2.71 and 4 at 3.09 to 3.12 Å) [distorted SrO₁₂ cuboctahedron]", "Cu1 and Cu2": "6 O (4 at 1.97 and 2 at 2.33 Å) [CuO₆ octahedron, uneven bonds]", "W": "6 O at 1.92 Å [WO₆ octahedron]", "Mo": "6 O at 1.91 Å [MoO₆ octahedron]", "O1": "1 W at 1.92 Å, 1 Cu at 2.33 Å (W–O–Cu 180°) and 4 Sr at 2.71 Å", "O2": "1 Mo at 1.91 Å, 1 Cu at 2.33 Å (Mo–O–Cu 180°) and 4 Sr at 2.71 Å", "O3": "1 Mo at 1.91 Å, 1 Cu at 1.97 Å (Mo–O–Cu 159°) and 4 Sr (2 at 2.63 and 2 at 3.09 Å)", "O4": "1 W at 1.92 Å, 1 Cu at 1.97 Å (W–O–Cu 158°) and 4 Sr (2 at 2.63 and 2 at 3.12 Å)"}, "shortest_distances_of_other_pairs_Å": {"Sr–Cu": 3.43, "Sr–Mo": 3.43, "Sr–W": 3.44, "Sr–Sr": 3.82, "Cu–W": 3.82, "Cu–Mo": 3.82}, "lowest_mixture_of_other_formulas": [{"formula": "Sr3WO6", "space_group": "Cc", "share_of_atoms": 0.5, "formation_energy_eV_per_atom": -2.989, "structure_is_from": "the Materials Project"}, {"formula": "SrMoO4", "space_group": "I4_1/a", "share_of_atoms": 0.3, "formation_energy_eV_per_atom": -2.678, "structure_is_from": "the Materials Project"}, {"formula": "CuO", "space_group": "C2/c", "share_of_atoms": 0.2, "formation_energy_eV_per_atom": -0.813, "structure_is_from": "the Materials Project"}], "energy_above_that_mixture_meV_per_atom": 25}, "notes_on_the_results": {"notes": ["Through its 12 O, Sr shares faces with 6 Sr, 4 Cu, 2 W and 2 Mo, and corners with 12 Sr. Through its 6 O, Cu1 shares faces with 8 Sr, and corners with 2 W and 4 Mo. Through its 6 O, Cu2 shares faces with 8 Sr, and corners with 4 W and 2 Mo. Through its 6 O, W shares faces with 8 Sr, and corners with 6 Cu. Through its 6 O, Mo shares faces with 8 Sr, and corners with 6 Cu.", "The formation energy is relative to fcc Sr (ferromagnetic in r²SCAN, unlike the real metal; the moments lower that metal by about 8 meV per Sr atom), Cu's fitted energy, W's fitted energy, Mo's fitted energy and O₂'s fitted energy.", "Occupations of the d shells' natural orbitals, out of 1 for each spin, with U = 3 eV on Cu and 2.7 eV on Mo and 3 eV on W: Cu1, majority 1.00 × 2, 0.99 × 2, 0.98 and minority 0.99 × 4, 0.31; Cu2, majority 1.00 × 2, 0.99 × 3 and minority 1.00 × 2, 0.99 × 2, 0.30; W, 0.40, 0.39, 0.35 × 3 in both spins; Mo, 0.42, 0.41, 0.39, 0.38 × 2 in both spins.", "The electrons with a U may settle in several states, and this is the lowest that a search found in this cell.", "Whether the band gap is direct is left open, since the calculated cell, of 40 atoms, is nearly 4 copies of a smaller one, whose bands it folds together."]}, "run_times": {"relaxation_and_ground_state": ["The learned potential PET-MAD, first guess at the structure, which DFT may not use (20 atoms): 14 s on 4 vCPUs (Intel Xeon).", "r²SCAN+U single point, 8 runs: from 9 s (20 atoms, 36 k-points, light settings) to 62 s (40 atoms, 18 k-points, spin-polarised, light settings) on 4 vCPUs (AMD EPYC), summing to 2.9 min.", "r²SCAN+U single point, 9 runs (spin-polarised): from 8 s (40 atoms, 12 k-points, light settings) to 53 s (40 atoms, 96 k-points) on 16 vCPUs (AMD EPYC), summing to 3.8 min.", "r²SCAN+U search for the lowest filling of the orbitals, 2 runs (spin-polarised, light settings): 26 s (20 atoms, 18 k-points) and 67 s (40 atoms, 6 k-points) on 4 vCPUs.", "r²SCAN+U relaxation (20 atoms, 36 k-points, spin-polarised, 6 steps): 16 s on 16 vCPUs (AMD EPYC).", "r²SCAN+U single point with band energies, 4 runs (40 atoms, spin-polarised): from 31 s (12 k-points, bands at 15 k-points) to 3.2 min (96 k-points, bands at 76 k-points) on 16 vCPUs (AMD EPYC), summing to 7.2 min.", "r²SCAN+U+SOC single point with band energies (40 atoms, 12 k-points, bands at 15 k-points): 78 s on 16 vCPUs (AMD EPYC).", "Together these used 3.7 vCPU-hours."]}}